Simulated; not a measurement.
{"formula": "AuSb2", "space_group": "Pa-3", "property": "plasma frequency and Fermi velocity", "method": {"name": "r²SCAN", "program": "The DFT code and BoltzTraP2 26.3.1", "known_error": "In our tests on 28 metals, its plasma frequencies missed the measured ones by 13% in the median and were mostly too high, most of all in the magnets Fe and FeSn, at 1.7 and 2.6 times the measured."}, "notes": ["BoltzTraP2 interpolated the bands from 121 irreducible k-points. The sums over the Fermi surface are at 300 K, without spin–orbit coupling. The plasma frequency is Drude's, unscreened. All electrons are taken to have one mean free path λ, which isn't calculated. Correlations that make electrons heavier are left out."], "structure": {"cell": {"a": 6.734}, "sites": [["Au", "4a", 0, 0, 0], ["Sb", "8c", 0.3764, 0.3764, 0.3764]], "relaxed_in": "r²SCAN", "starting_structure": "a measured one from the Crystallography Open Database"}, "values": {"plasma_frequency_eV": 4.88, "rms_fermi_velocity_1e5_m_per_s": 7.75, "resistivity_times_mean_free_path_1e-16_ohm_m2": 16.8}, "ground_state": {"method": "r²SCAN", "program": "dft", "energy_above_hull_meV_per_atom": 0, "magnetic_order": "none"}, "notes_on_the_results": {"notes": ["On their own k-mesh, these sums have 0.39 states per eV and atom at the Fermi level."]}, "run_times": {"this_property": ["r²SCAN single point with band energies, 2 runs (12 atoms, 128 k-points): 19 s (bands at 22 k-points) and 26 s (bands at 48 k-points) on 4 vCPUs (AMD EPYC).", "r²SCAN single point with band energies, 3 runs (12 atoms, 128 k-points): from 14 s (bands at 121 k-points) to 24 s (bands at 320 k-points) on 16 vCPUs (AMD EPYC), summing to 62 s.", "BoltzTraP2, band interpolation and Boltzmann transport, 3 runs (12 atoms, 4 bands): from 4 s (22 irreducible k-points) to 5 s (48 irreducible k-points) on 4 vCPUs (Intel Xeon), summing to 13 s.", "Together these used 20 vCPU-minutes."]}}